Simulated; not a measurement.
{"formula": "ScZrTi", "space_group": "P-3m1", "property": "magnetic moments under pressure", "method": {"name": "r²SCAN, from cells of slightly less and more volume with the shape and atoms relaxed, at 0 K", "program": "dft", "known_error": "In our tests of r²SCAN on three strongly magnetic metals, the net moment's fall with pressure was within 12% of the measured one in two of them, but three times too small in YFe₂, and in 29 crystals whose d ln m/d ln V was 1 or more, another meta-GGA found no magnetic order in half, and typically differed by a factor of two in the rest."}, "notes": ["The remaining notes are on the crystal's structure and ground state.", "r²SCAN can give a metal moments that are too large, or that the real one lacks, and can choose the wrong order."], "caution": "The crystal's structure or ground state is in some doubt; see the notes after the results.", "values": {"log_moment_slope_with_log_volume": 0.49, "hydrostatic_bulk_modulus_GPa": 82.6}, "structure": {"cell": {"a": 3.165, "c": 15.057}, "sites": [["Sc", "2d", "1/3", "2/3", 0.0907], ["Zr", "2d", "1/3", "2/3", 0.7314], ["Ti", "2d", "1/3", "2/3", 0.4276]], "relaxed_in": "r²SCAN", "starting_structure": "a calculated one from the Alexandria database"}, "ground_state": {"method": "r²SCAN", "program": "dft", "energy_above_hull_meV_per_atom": 83, "magnetic_order": "ferromagnetic", "kind_of_order_is_decided_in_this_method": false}, "notes_on_the_results": {"notes": ["With 2% less and more volume (steps of 0.02 in ln V), and the shape and atoms relaxed, in the same magnetic order, the pressure changes by +1.71 and −1.60 GPa, which is a bulk modulus of 82.6 GPa. Each 1% of volume changes a by 0.35% and c by 0.30%.", "The integral of the spin density's size, which is 0.25 μB per atom, changes by −0.93% when squeezed and by +1.05% when stretched, so d ln m/d ln V is 0.49. The net moment changes by −0.004 and +0.003 μB per formula unit.", "The remaining notes are on the crystal's structure and ground state.", "The magnetic order is undecided, since the lowest states are too close to rank with confidence."]}, "run_times": {"this_property": ["r²SCAN relaxation in a fixed cell, 5 runs (6 atoms, 882 k-points, spin-polarised): from 10 s (2 steps) to 45 s (4 steps) on 16 vCPUs, summing to 2.0 min."]}}